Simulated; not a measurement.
{"material": "Pd(001) on ZrO₂(−111) (baddeleyite structure)", "family": "metal films on oxides and halides", "design": {"metal": "Pd(001)", "substrate": "ZrO2(-111)"}, "interface": "Pd(001) on ZrO₂(−111) (baddeleyite structure)", "metal_structure": "fcc", "model": "A clean film on a clean face, at 0 K. It is strained to a common cell with at least six of its atoms to a layer, and never to a smaller one or a multiple of that, even where the two lattices match, so it usually meets the face at many different sites. The work of adhesion is the work to part them, or twice the metal's surface energy if that is less. The contact angle follows from it by the Young–Dupré equation.", "method": "r²SCAN+rVV10 with PAW at 450 eV, in the DFT code. The learned potential PET-MAD searched for the face's reconstruction and the film's placing, and DFT relaxed the lowest that it found, with the ceramic's lower half held and the film's outer layers rigid. There is no dipole correction. Each material's crystal and surface energy, and an insulator's band edges, were calculated once beforehand, and aren't among this design's timed runs.", "check_against_measurements": {"summary": "The work of adhesion was compared with published wetting, mostly read at second hand (Harding 1970, Ogino 1973, Li 1992, Gladkikh 2015, and others). Nearly all is of liquid drops, whose works were divided by 0.78, the median ratio of the liquids' measured tensions to the calculated surface energies. On 46 pairs, changes were 0.73 J/m² off, against 0.84 for predicting none, but changes of substrate alone were no better than predicting none, and Fe, Co and Ni on silica came out about 1 J/m² too low. So the least change is supported only for a change of metal. A single contact angle, fitted to all pairs, does better, at 0.60. Pairs that reacted in the laboratory were left out, though some are allowed here, such as Ti on MgO. The angle was not scored, and the height and the barrier are unchecked. Three pairs that were found later, on Y₂O₃ and BaTiO₃, were missed by 0.4 to 0.6 J/m², and leave those figures nearly as they are. Only 16 of the listed crystals were compared, so the rest are unchecked, as are films of Sb, Bi and compounds.", "properties": {"work of adhesion": {"bar": "missed, with an error in a change of 0.73 J/m² where at most 0.45 was allowed, and 73% of signs right where 80% were needed", "least_change_taken_as_resolved": "0.8 J/m²"}}, "failed": {"a work of adhesion's change between two substrates": "an error in a change of 0.68 J/m², against a bar of 0.45 and 0.60 for predicting no change"}}, "work_of_adhesion_J_per_m2": 1.34, "work_to_part_J_per_m2": 1.34, "work_to_part_before_sides_relax_J_per_m2": 1.65, "work_to_part_by_PET_MAD_J_per_m2": 0.84, "contact_angle_degrees": 111, "metal_surface_energy_J_per_m2": 2.1, "ceramic_surface_energy_mean_of_both_faces_J_per_m2": 1.38, "first_layer_above_highest_ceramic_atom_angstrom": 1.57, "first_layer_to_nearest_ceramic_atom": {"Pd–O": {"least_angstrom": 2.12, "mean_angstrom": 2.55}, "Pd–Zr": {"least_angstrom": 2.78, "mean_angstrom": 3.14}}, "in_the_top_angstrom_of_a_cell_of_the_bare_face": "4 O and 1 Zr", "area_angstrom2": 88.7, "film_principal_strains": [0.0464, -0.0672], "angle_as_laid_between_film_shortest_in_plane_bond_and_face_shortest_repeat_degrees": 12.1, "k_mesh": [4, 2, 1], "electron_barrier_with_HSE06_edges_eV": 2.13, "ceramic_HSE06_gap_on_its_mesh_eV": 5.23, "barrier_range_over_the_middle_atoms_eV": 0.74, "barrier_definition": "The bulk's HSE06 conduction edge, lined up on the electrostatic potential at the slab's middle atoms, less the slab's r²SCAN+rVV10 Fermi level. The range is the span of those atoms' line-ups. That span is between single sites of a thin, relaxed slab, and isn't the mean's error. In 173 test designs the innermost atoms alone moved the mean by at most about 0.25 eV.", "bulk_HSE06_and_r2SCAN_edges_seconds_on_16_CPUs": 103, "crystals": ["ZrO₂ is indexed in P21/c, with a = 5.131 Å, b = 5.232 Å, c = 5.290 Å, β = 99.2°, as DFT relaxed it."], "structure_relaxed_by_PET_MAD": {"cell_angstrom": [[-3.5, 6.566, 0.0], [-10.009, -6.566, 0.0], [0.0, 0.0, 27.404]], "elements": ["O", "O", "O", "O", "O", "O", "Zr", "Zr", "O", "O", "Zr", "Zr", "Zr", "Zr", "O", "O", "Zr", "Zr", "O", "O", "O", "O", "O", "O", "O", "O", "O", "O", "O", "O", "Zr", "Zr", "O", "O", "Zr", "Zr", "Zr", "Zr", "O", "O", "Zr", "Zr", "O", "O", "O", "O", "O", "O", "O", "O", "O", "O", "O", "O", "Zr", "Zr", "O", "O", "Zr", "Zr", "Zr", "Zr", "O", "O", "Zr", "Zr", "O", "O", "O", "O", "O", "O", "Pd", "Pd", "Pd", "Pd", "Pd", "Pd", "Pd", "Pd", "Pd", "Pd", "Pd", "Pd", "Pd", "Pd", "Pd", "Pd", "Pd", "Pd", "Pd", "Pd", "Pd", "Pd", "Pd", "Pd", "Pd", "Pd", "Pd", "Pd", "Pd", "Pd", "Pd", "Pd", "Pd", "Pd", "Pd", "Pd", "Pd", "Pd", "Pd", "Pd", "Pd", "Pd", "Pd", "Pd", "Pd", "Pd", "Pd", "Pd"], "positions_angstrom": [[-5.027, 1.572, 5.5], [-8.282, -4.994, 5.5], [-2.052, 2.448, 5.938], [-8.807, 2.448, 5.938], [-3.531, 5.801, 6.017], [-6.785, -0.765, 6.017], [-10.053, -5.068, 6.373], [-6.798, 1.498, 6.373], [-9.896, -2.932, 6.358], [-6.641, 3.634, 6.358], [-11.909, -2.158, 6.643], [-5.154, -2.158, 6.643], [-8.573, -1.451, 6.913], [-5.319, 5.115, 6.913], [-10.539, -0.566, 6.698], [-3.784, -0.566, 6.698], [-3.656, 1.501, 6.938], [-10.41, 1.501, 6.938], [-3.859, 3.671, 7.44], [-7.114, -2.895, 7.44], [-1.655, 0.525, 7.634], [-8.41, 0.525, 7.634], [-5.624, 1.45, 7.989], [-8.879, -5.116, 7.989], [-11.662, -2.476, 8.623], [-4.908, -2.476, 8.623], [-8.859, -1.76, 9.0], [-5.605, 4.805, 9.0], [-3.384, 1.708, 9.226], [-10.139, 1.708, 9.226], [-3.63, 3.917, 9.546], [-6.884, -2.649, 9.546], [-3.412, 5.962, 9.634], [-6.666, -0.604, 9.634], [-1.88, 0.29, 9.808], [-8.634, 0.29, 9.808], [-5.365, 0.954, 9.969], [-8.62, -5.611, 9.969], [-10.574, -4.704, 10.138], [-7.339, 1.854, 10.15], [-10.379, -2.671, 10.254], [-7.125, 3.89, 10.242], [-10.598, -0.462, 10.575], [-3.843, -0.464, 10.552], [-5.138, 2.99, 10.787], [-8.39, -3.56, 10.825], [-2.314, 3.745, 11.152], [-5.585, -2.781, 11.158], [-8.388, -0.231, 11.831], [-1.645, -0.142, 11.816], [-5.592, 0.704, 12.154], [-12.358, 0.704, 12.167], [-10.14, -2.44, 12.405], [-6.861, 4.139, 12.361], [-10.367, -0.218, 12.748], [-3.638, -0.239, 12.723], [-3.457, 1.81, 12.978], [-10.193, 1.818, 12.898], [-5.42, 2.697, 12.945], [-8.674, -3.874, 12.955], [-2.117, 3.386, 13.163], [-5.31, -3.204, 13.155], [-4.091, 4.237, 13.263], [-7.365, -2.378, 13.54], [-7.109, -0.24, 13.426], [-0.402, -0.256, 13.404], [-10.567, -4.627, 13.711], [-7.321, 1.939, 13.602], [-11.944, -1.163, 13.812], [-5.179, -1.192, 13.754], [-9.05, -0.319, 14.357], [-2.323, -0.372, 14.311], [-8.834, 1.125, 15.954], [-10.526, 3.976, 15.778], [-11.416, 1.422, 15.833], [-12.04, -1.237, 15.926], [-12.998, 4.764, 15.914], [-13.895, 2.113, 15.839], [-14.63, -0.769, 16.05], [-15.458, -3.519, 15.938], [-16.416, 2.714, 15.97], [-17.198, 0.077, 15.973], [-7.918, 3.808, 15.979], [-9.782, 6.977, 15.99], [-7.141, 2.083, 17.954], [-8.875, 5.357, 17.944], [-9.685, 2.657, 17.946], [-10.436, -0.094, 17.953], [-11.413, 5.857, 17.927], [-12.221, 3.129, 17.914], [-12.986, 0.432, 17.934], [-13.776, -2.301, 17.994], [-14.722, 3.739, 17.95], [-15.514, 1.029, 17.966], [-16.335, -1.746, 17.979], [-18.086, 1.52, 17.994], [-8.787, 0.985, 19.958], [-10.537, 4.268, 19.958], [-11.33, 1.533, 19.958], [-12.124, -1.203, 19.958], [-13.08, 4.815, 19.958], [-13.874, 2.08, 19.958], [-14.667, -0.656, 19.958], [-15.46, -3.392, 19.958], [-16.417, 2.627, 19.958], [-17.21, -0.109, 19.958], [-7.994, 3.721, 19.958], [-9.744, 7.004, 19.958], [-7.119, 2.08, 21.904], [-8.869, 5.362, 21.904], [-9.662, 2.627, 21.904], [-10.456, -0.109, 21.904], [-11.412, 5.91, 21.904], [-12.206, 3.174, 21.904], [-12.999, 0.438, 21.904], [-13.792, -2.297, 21.904], [-14.749, 3.721, 21.904], [-15.542, 0.985, 21.904], [-16.335, -1.75, 21.904], [-18.085, 1.533, 21.904]]}, "structure_relaxed_by_DFT": {"cell_angstrom": [[-3.5, 6.566, 0.0], [-10.009, -6.566, 0.0], [0.0, 0.0, 27.404]], "elements": ["O", "O", "O", "O", "O", "O", "Zr", "Zr", "O", "O", "Zr", "Zr", "Zr", "Zr", "O", "O", "Zr", "Zr", "O", "O", "O", "O", "O", "O", "O", "O", "O", "O", "O", "O", "Zr", "Zr", "O", "O", "Zr", "Zr", "Zr", "Zr", "O", "O", "Zr", "Zr", "O", "O", "O", "O", "O", "O", "O", "O", "O", "O", "O", "O", "Zr", "Zr", "O", "O", "Zr", "Zr", "Zr", "Zr", "O", "O", "Zr", "Zr", "O", "O", "O", "O", "O", "O", "Pd", "Pd", "Pd", "Pd", "Pd", "Pd", "Pd", "Pd", "Pd", "Pd", "Pd", "Pd", "Pd", "Pd", "Pd", "Pd", "Pd", "Pd", "Pd", "Pd", "Pd", "Pd", "Pd", "Pd", "Pd", "Pd", "Pd", "Pd", "Pd", "Pd", "Pd", "Pd", "Pd", "Pd", "Pd", "Pd", "Pd", "Pd", "Pd", "Pd", "Pd", "Pd", "Pd", "Pd", "Pd", "Pd", "Pd", "Pd"], "positions_angstrom": [[-5.027, 1.572, 5.5], [-8.282, -4.994, 5.5], [-2.052, 2.448, 5.938], [-8.807, 2.448, 5.938], [-3.531, 5.801, 6.017], [-6.785, -0.765, 6.017], [-10.053, -5.068, 6.373], [-6.798, 1.498, 6.373], [-9.896, -2.932, 6.358], [-6.641, 3.634, 6.358], [-11.909, -2.158, 6.643], [-5.154, -2.158, 6.643], [-8.573, -1.451, 6.913], [-5.319, 5.115, 6.913], [-10.539, -0.566, 6.698], [-3.784, -0.566, 6.698], [-3.656, 1.501, 6.938], [-10.41, 1.501, 6.938], [-3.859, 3.671, 7.44], [-7.114, -2.895, 7.44], [-1.655, 0.525, 7.634], [-8.41, 0.525, 7.634], [-5.624, 1.45, 7.989], [-8.879, -5.116, 7.989], [-11.662, -2.476, 8.623], [-4.908, -2.476, 8.623], [-8.859, -1.76, 9.0], [-5.605, 4.805, 9.0], [-3.384, 1.708, 9.226], [-10.139, 1.708, 9.226], [-3.63, 3.917, 9.546], [-6.884, -2.649, 9.546], [-3.412, 5.962, 9.634], [-6.666, -0.604, 9.634], [-1.88, 0.29, 9.808], [-8.634, 0.29, 9.808], [-5.365, 0.954, 9.969], [-8.62, -5.611, 9.969], [-10.58, -4.705, 10.133], [-7.345, 1.854, 10.143], [-10.378, -2.675, 10.25], [-7.126, 3.889, 10.241], [-10.604, -0.467, 10.561], [-3.85, -0.472, 10.535], [-5.141, 2.989, 10.772], [-8.391, -3.564, 10.808], [-2.316, 3.748, 11.139], [-5.59, -2.784, 11.149], [-8.389, -0.255, 11.807], [-1.65, -0.162, 11.788], [-5.586, 0.695, 12.138], [-12.36, 0.695, 12.154], [-10.136, -2.456, 12.388], [-6.863, 4.132, 12.349], [-10.364, -0.234, 12.734], [-3.636, -0.249, 12.71], [-3.456, 1.804, 12.947], [-10.192, 1.806, 12.859], [-5.424, 2.69, 12.936], [-8.677, -3.884, 12.948], [-2.114, 3.365, 13.144], [-5.313, -3.221, 13.139], [-4.1, 4.227, 13.241], [-7.368, -2.396, 13.517], [-7.103, -0.253, 13.409], [-0.397, -0.268, 13.367], [-10.571, -4.642, 13.675], [-7.339, 1.915, 13.54], [-11.944, -1.19, 13.772], [-5.178, -1.209, 13.731], [-9.044, -0.334, 14.319], [-2.306, -0.362, 14.263], [-8.812, 1.125, 15.912], [-10.564, 4.129, 15.773], [-11.377, 1.523, 15.804], [-12.092, -1.152, 15.891], [-13.072, 4.774, 15.883], [-13.891, 2.121, 15.816], [-14.682, -0.8, 16.019], [-15.476, -3.482, 15.85], [-16.432, 2.717, 15.945], [-17.222, 0.05, 15.921], [-7.971, 3.766, 15.935], [-9.765, 7.036, 15.957], [-7.144, 2.098, 17.914], [-8.884, 5.371, 17.878], [-9.684, 2.666, 17.893], [-10.455, -0.076, 17.887], [-11.425, 5.887, 17.858], [-12.222, 3.153, 17.872], [-13.004, 0.458, 17.874], [-13.787, -2.272, 17.937], [-14.732, 3.758, 17.882], [-15.531, 1.037, 17.9], [-16.357, -1.755, 17.912], [-18.095, 1.541, 17.928], [-8.795, 1.0, 19.867], [-10.545, 4.283, 19.867], [-11.338, 1.548, 19.867], [-12.131, -1.188, 19.867], [-13.088, 4.83, 19.867], [-13.881, 2.095, 19.867], [-14.674, -0.641, 19.867], [-15.468, -3.377, 19.867], [-16.424, 2.642, 19.867], [-17.218, -0.094, 19.867], [-8.002, 3.736, 19.867], [-9.752, 7.019, 19.867], [-7.127, 2.095, 21.813], [-8.877, 5.378, 21.813], [-9.67, 2.642, 21.813], [-10.463, -0.094, 21.813], [-11.42, 5.925, 21.813], [-12.213, 3.189, 21.813], [-13.006, 0.453, 21.813], [-13.8, -2.282, 21.813], [-14.756, 3.736, 21.813], [-15.55, 1.0, 21.813], [-16.343, -1.735, 21.813], [-18.093, 1.548, 21.813]]}, "run_times": ["search of a film's placings with PET-MAD (120 atoms): 147 s on 16 vCPUs (AMD EPYC).", "r²SCAN+rVV10 relaxation of a slab, 5 runs (48 to 120 atoms): 49 to 351 s each on 16 vCPUs (AMD EPYC, Intel Xeon).", "r²SCAN+rVV10 levels of a slab (120 atoms): 70 s on 16 vCPUs (AMD EPYC)."]}